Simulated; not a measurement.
{"formula": "Ca2Sn3O8", "space_group": "P6_3mc", "property": "electronic permittivity and Born charges", "method": {"name": "HSE06 perturbation theory, with the ions held, on the structure from r²SCAN", "program": "dft", "known_error": "In our tests of HSE06 on 19 crystals without moments, the electronic permittivity was typically 2% from the measured one, and at worst 35% too low."}, "notes": ["The indices and the reflectance, at normal incidence, hold well below the gap and above the vibrations, and the polarisability is by Clausius and Mossotti's relation. A single permittivity is a mean over directions, and the single index and the reflectance follow from the mean electronic permittivity. The principal indices are listed lowest first, and the birefringence is their spread.", "Tensors have x along a and y in the plane of a and b, and a Born tensor is that of the atom at its site's listed position, with a row for each direction of the field. An element's sites are numbered in the structure's order.", "The structure's stability wasn't tested in HSE06.", "The values leave out spin–orbit coupling.", "The remaining notes are on the crystal's structure and ground state.", "The gap in r²SCAN is typically 20 to 30% too narrow, by our tests."], "caution": "The crystal's structure or ground state is in some doubt; see the notes after the results.", "values": {"electronic_permittivity": 3.3, "refractive_index": 1.82, "principal_refractive_indices": [1.697, 1.874, 1.874], "birefringence": 0.177, "reflectance_below_the_gap": 0.084, "electronic_polarisability_Å3_per_formula_unit": 19.1, "electronic_permittivity_tensor": [[3.51, 0, 0], [0, 3.51, 0], [0, 0, 2.88]], "born_charges_e": [{"site": "Ca1", "mean": 2.41, "tensor": [[2.38, 0, 0], [0, 2.38, 0], [0, 0, 2.46]]}, {"site": "Ca2", "mean": 2.46, "tensor": [[2.17, 0, 0], [0, 2.17, 0], [0, 0, 3.04]]}, {"site": "Sn", "mean": 3.74, "tensor": [[4.59, -0.42, -0.33], [-0.42, 4.11, 0.19], [-0.29, 0.17, 2.52]]}, {"site": "O1", "mean": -1.93, "tensor": [[-2.25, 0, 0], [0, -2.25, 0], [0, 0, -1.29]]}, {"site": "O2", "mean": -2.19, "tensor": [[-2.28, 0, 0], [0, -2.28, 0], [0, 0, -2.02]]}, {"site": "O3", "mean": -1.95, "tensor": [[-2.05, -0.19, -0.41], [-0.19, -2.26, 0.24], [-0.38, 0.22, -1.53]]}, {"site": "O4", "mean": -2.04, "tensor": [[-2.14, -0.1, 0.16], [-0.1, -2.26, -0.09], [0.15, -0.09, -1.72]]}]}, "structure": {"cell": {"a": 6.391, "c": 10.432}, "sites": [["Ca", "2b", "1/3", "2/3", 0], ["Ca", "2b", "1/3", "2/3", 0.3845], ["Sn", "6c", 0.1643, 0.8357, 0.6693], ["O", "2a", 0, 0, 0.065], ["O", "2b", "1/3", "2/3", 0.7772], ["O", "6c", 0.161, 0.839, 0.2626], ["O", "6c", 0.4765, 0.5235, 0.5597]], "relaxed_in": "r²SCAN", "starting_structure": "a calculated one from the Alexandria database"}, "ground_state": {"method": "r²SCAN", "program": "dft", "energy_above_hull_meV_per_atom": 81, "magnetic_order": "none"}, "notes_on_the_results": {"notes": ["The remaining notes are on the crystal's structure and ground state.", "Another structure of this formula, one from the Materials Project in space group C2/m, lies 65 meV per atom below the crystal."]}, "run_times": {"this_property": ["HSE06 single point (26 atoms, 18 k-points): 51 s on 16 vCPUs (Intel Xeon).", "HSE06 DFPT permittivity and Born charges with their ground state (26 atoms, 18 k-points, further k-points of its own for the field's response): 62 s on 32 vCPUs (AMD EPYC).", "Together these used 47 vCPU-minutes."]}}